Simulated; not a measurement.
{"formula": "LaY7O12", "space_group": "C2/c", "property": "Seebeck coefficient against doping and temperature", "of": {"carriers": "holes"}, "method": {"name": "Boltzmann equation at a constant relaxation time, on HSE06's bands with spin–orbit coupling, as our own script fitted them to its levels and r²SCAN's", "program": "The DFT code and BoltzTraP2 26.3.1"}, "notes": ["BoltzTraP2 interpolated the bands from 144 k-points that symmetry leaves distinct, and misses further points near the edges by about 2 meV.", "Each mass is that of one parabolic band with as many holes and the same conductivity or Seebeck coefficient.", "The values without an axis are for grains of all orientations side by side. In so low a symmetry the axes are the conductivity's principal ones, which are found anew at each doping and temperature.", "While one sign of carrier conducts, the coefficient depends on how the relaxation time changes with energy, and not on its length. The second set of values has scattering in proportion to the density of states, which in doped crystals missed measurements by more, nearly always falling short, and sometimes had the wrong sign.", "Doping only moves the Fermi level in the static crystal's bands, which is crude at 10²¹ per cm³. Phonon drag and polarons are left out, and whether the crystal can be so doped or so heated isn't calculated.", "The remaining notes are on the crystal's structure and ground state.", "The gap in r²SCAN is typically 20 to 30% too narrow, by our tests."], "caution": "Some of these results are doubtful; see the notes after them.", "structure": {"cell": {"a": 15.083, "b": 10.706, "c": 10.697, "beta": 134.75}, "sites": [["La", "4a", 0, 0, 0], ["Y", "4b", 0, 0.5, 0], ["Y", "4e", 0, 0.2235, 0.25], ["Y", "4e", 0, 0.7151, 0.25], ["Y", "8f", 0.2194, 0.2513, 0.721], ["Y", "8f", 0.2463, 0.4982, 0.5269], ["O", "8f", 0.0967, 0.3718, 0.4577], ["O", "8f", 0.1067, 0.1333, 0.7555], ["O", "8f", 0.1278, 0.3584, 0.0296], ["O", "8f", 0.1333, 0.1453, 0.2381], ["O", "8f", 0.1407, 0.404, 0.7699], ["O", "8f", 0.1463, 0.107, 0.5146]], "relaxed_in": "r²SCAN", "starting_structure": "an ordered model of a disordered alloy, made by putting other elements into a structure from the Materials Project or the Crystallography Open Database and relaxing it with the learned potential PET-OMat"}, "values": {"net_doping_per_cm3": [1e+18, 1e+19, 1e+20, 1e+21], "seebeck_coefficient_microvolt_per_K": {"300 K": [742, 544, 347, 156], "600 K": [799, 600, 402, 203], "900 K": [831, 632, 434, 235]}, "seebeck_coefficient_with_scattering_by_density_of_states_microvolt_per_K": {"300 K": [697, 499, 305, 134], "600 K": [775, 576, 378, 183], "900 K": [808, 610, 411, 213]}, "seebeck_coefficient_by_axis_microvolt_per_K": {"best conducting": {"300 K": [728, 530, 332, 140], "600 K": [780, 582, 383, 184], "900 K": [812, 613, 415, 216]}, "second": {"300 K": [762, 564, 367, 175], "600 K": [818, 620, 421, 222], "900 K": [846, 648, 449, 250]}, "third": {"300 K": [763, 564, 366, 174], "600 K": [817, 619, 421, 222], "900 K": [848, 649, 451, 252]}}, "conductivity_over_relaxation_time_1e18_per_ohm_m_s": {"300 K": [0.0058, 0.058, 0.57, 5.2], "600 K": [0.0043, 0.043, 0.42, 4.0], "900 K": [0.0032, 0.032, 0.32, 3.0]}, "conductivity_over_relaxation_time_by_axis_1e18_per_ohm_m_s": {"best conducting": {"300 K": [0.01, 0.1, 0.99, 8.5], "600 K": [0.0065, 0.065, 0.64, 5.8], "900 K": [0.0045, 0.045, 0.45, 4.1]}, "second": {"300 K": [0.0037, 0.037, 0.36, 3.5], "600 K": [0.0032, 0.032, 0.32, 3.1], "900 K": [0.0026, 0.026, 0.26, 2.5]}, "third": {"300 K": [0.0037, 0.036, 0.36, 3.5], "600 K": [0.0031, 0.031, 0.31, 3.0], "900 K": [0.0026, 0.026, 0.26, 2.5]}}, "fermi_level_below_the_valence_band_top_eV": {"300 K": [-0.16, -0.1, -0.04, 0.03], "600 K": [-0.38, -0.26, -0.14, -0.01], "900 K": [-0.62, -0.44, -0.26, -0.07]}, "conductivity_mass_in_electron_masses": {"300 K": [4.9, 4.9, 4.9, 5.5], "600 K": [6.6, 6.6, 6.7, 7.1], "900 K": [8.7, 8.7, 8.8, 9.3]}, "seebeck_mass_in_electron_masses": {"300 K": [6.9, 6.9, 6.9, 6.5], "600 K": [5.3, 5.3, 5.3, 4.9], "900 K": [4.5, 4.5, 4.5, 4.3]}, "highest_power_factor_over_relaxation_time_1e10_W_per_m_K2_s": {"300 K": 13, "600 K": 16, "900 K": 17}, "doping_at_that_power_factor_per_cm3": {"300 K": 8e+20, "600 K": 1e+21, "900 K": 1e+21}, "seebeck_coefficient_at_that_power_factor_microvolt_per_K": {"300 K": 174, "600 K": 203, "900 K": 235}, "gap_of_these_bands_eV": 5.55}, "ground_state": {"method": "r²SCAN", "program": "dft", "energy_above_hull_meV_per_atom": 13, "magnetic_order": "none"}, "notes_on_the_results": {"notes": ["The bands are r²SCAN's, corrected by a fit to HSE06's own levels at 36 k-points. Near the edges the fit misses a point that is left out of it by about 6 meV, on average.", "The bands have a gap of 5.55 eV, against a gap of 4.59 eV in r²SCAN with spin–orbit coupling. HSE06 places f bands only roughly, so these results would be unreliable if the narrow f bands of La lay near a band edge, which this calculation doesn't tell.", "Within 0.3 eV of their top, the valence bands have maxima at the zone-boundary point k = (1, 0, 0) (one valley), at the zone-boundary point k = (1, 0, 0) (one valley, shared by 2 bands, 0.04 eV lower), at Γ (one valley, 0.06 eV lower), at Γ (one valley, 0.10 eV lower) and further off at other points. Here k is in the reciprocal axes of the conventional cell. Valleys with a barrier of under 15 meV between them count as one.", "The highest power factor is sought among the dopings of 10¹⁷ to 10²¹ per cm³ that give the coefficient the carriers' own sign, and leave the Fermi level within 0.5 eV of the gap. At 600 and 900 K it is still rising at one of those limits."], "on_the_method": {"known_error": "In our only tests with gaps over 1 eV in r²SCAN, on three oxides and TiCoSb, whose gaps reach 2.2 eV, it fell short of all 14 measured coefficients, typically by a third."}}, "run_times": {"this_property": ["r²SCAN+SOC single point with band energies, 8 runs (40 atoms, 24 k-points): from 34 s (bands at 6 k-points) to 87 s (bands at 38 k-points) on 16 vCPUs (AMD EPYC), summing to 8.6 min.", "Gaussian-process model of a hybrid's correction to the bands, 3 runs: 1 to 2 s each on 4 vCPUs (AMD EPYC), summing to 4 s.", "HSE06+SOC single point with band energies, 5 runs (40 atoms, 2×2×2 k-mesh, bands at 6 k-points, light settings): 2.7 to 4.3 min each on 32 vCPUs (AMD EPYC), summing to 18 min.", "BoltzTraP2, band interpolation and Boltzmann transport (40 atoms, 39 bands, 144 irreducible k-points): 5 s on 4 vCPUs (AMD EPYC).", "BoltzTraP2, band interpolation and search for valleys (40 atoms, 39 bands, 144 irreducible k-points): 2 s on 4 vCPUs (AMD EPYC).", "Together these used 12 vCPU-hours."]}}